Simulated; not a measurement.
{"formula": "CuP4Se3Cl", "space_group": "P2_1/c", "property": "one free layer's structure and bands, and the energy to peel it off the crystal", "method": {"name": "r²SCAN+rVV10, with HSE06 for the gap that is marked so", "program": "dft", "known_error": "In our tests its exfoliation energies lay within the wide scatter of measurements for three crystals and 35% under the one measurement for a fourth, the gaps of 11 monolayers were on average a fifth narrower than tunnelling spectra give on a substrate (which itself narrows them), and the ionisation energies of three dichalcogenides were within 0.15 eV of the usual values on a substrate, so that with the narrow gaps their affinities came out 0.4 to 0.6 eV too large, while wide-gap BN's ionisation energy was 1.5 eV too small. Those tests were all without HSE06."}, "notes": ["X lies along the layer's a, and Y along its b.", "The layer's values leave out spin–orbit coupling.", "The layer was relaxed with about 14 Å of vacuum between its images, keeping its symmetry, and wasn't tested for distortions or unstable vibrations. Its cell is converged to about 0.3% by its stress, with any steps made between relaxations in fixed cells.", "The space group and the ground state are the bulk crystal's, as are the sizes of the errors in the later notes, though their warnings about the method hold for the layer too.", "The remaining notes are on the crystal's structure and ground state.", "r²SCAN binds monovalent Cu in halides too weakly against divalent Cu and the metal, by 0.3 to 0.5 eV for each Cu atom in our tests against measurement. So it makes the real CuCl, CuBr and CuI unstable, and halides with less Cu too stable.", "r²SCAN+rVV10 puts Cu's and Ag's filled d levels too high, so such a compound's gap is typically 0.6 to 1.1 eV too narrow, and can close."], "caution": "Some of these results are doubtful; see the notes after them.", "structure": {"free_layer": {"layer_group_in_its_standard_setting": "p2_1/b11", "cell": {"a": 6.365, "b": 11.297, "gamma": 90.0}, "columns": ["element", "x", "y", "height_Å"], "atoms": [["Cu", 0.2619, 0.1448, -0.213], ["Cu", 0.7619, 0.3552, -0.213], ["Cu", 0.2381, 0.6448, 0.213], ["Cu", 0.7381, 0.8552, 0.213], ["P", 0.3678, 0.4689, -4.942], ["P", 0.8678, 0.0311, -4.942], ["P", 0.1393, 0.8565, -2.667], ["P", 0.6393, 0.6435, -2.667], ["P", 0.1232, 0.0452, -1.93], ["P", 0.6232, 0.4547, -1.93], ["P", 0.347, 0.5718, -1.73], ["P", 0.847, 0.9282, -1.73], ["P", 0.153, 0.0718, 1.73], ["P", 0.653, 0.4282, 1.73], ["P", 0.3768, 0.5453, 1.93], ["P", 0.8769, 0.9547, 1.93], ["P", 0.3607, 0.3565, 2.667], ["P", 0.8607, 0.1435, 2.667], ["P", 0.1322, 0.9689, 4.942], ["P", 0.6322, 0.5311, 4.942], ["Se", 0.0813, 0.8708, -4.879], ["Se", 0.5813, 0.6292, -4.879], ["Se", 0.0604, 0.1594, -3.72], ["Se", 0.5604, 0.3406, -3.72], ["Se", 0.128, 0.5236, -3.404], ["Se", 0.628, 0.9764, -3.404], ["Se", 0.372, 0.0236, 3.404], ["Se", 0.872, 0.4764, 3.404], ["Se", 0.4396, 0.6594, 3.72], ["Se", 0.9396, 0.8406, 3.72], ["Se", 0.4187, 0.3708, 4.879], ["Se", 0.9187, 0.1292, 4.879], ["Cl", 0.1184, 0.3331, -0.366], ["Cl", 0.6184, 0.1669, -0.366], ["Cl", 0.3816, 0.8331, 0.366], ["Cl", 0.8816, 0.6669, 0.366]], "relaxed_in": "r²SCAN+rVV10"}, "bulk_crystal": {"cell": {"a": 12.327, "b": 11.196, "c": 6.378, "beta": 100.96}, "sites": [["Cu", "4e", 0.0165, 0.1425, 0.24], ["P", "4e", 0.1438, 0.5698, 0.2076], ["P", "4e", 0.1591, 0.0435, 0.431], ["P", "4e", 0.221, 0.6469, 0.9477], ["P", "4e", 0.4091, 0.0355, 0.7761], ["Se", "4e", 0.2829, 0.5178, 0.4732], ["Se", "4e", 0.3068, 0.1604, 0.5394], ["Se", "4e", 0.404, 0.632, 0.0716], ["Cl", "4e", 0.0294, 0.1677, 0.8901]], "relaxed_in": "r²SCAN+rVV10", "starting_structure": "a calculated one from the Materials Project"}}, "values": {"exfoliation_energy_meV_per_Å2": 16.4, "exfoliation_energy_meV_per_atom": 33, "layer_band_gap_eV": 1.83, "layer_gap_is_direct": false, "layer_least_direct_gap_eV": 1.94, "layer_valence_top_at": "Γ", "layer_conduction_bottom_at": "X", "layer_band_gap_hse06_eV": 2.78, "layer_ionisation_energy_eV": 5.19, "layer_electron_affinity_eV": 3.36, "layer_magnetic_order": "none", "layer_thickness_between_outermost_nuclei_Å": 9.88, "layer_strain_when_freed_percent": {"least": -0.2, "greatest": 0.9}, "layer_spacing_in_the_crystal_Å": 12.1, "shortest_contact_between_layers_Å": 3.37}, "ground_state": {"method": "r²SCAN+rVV10", "program": "dft", "energy_above_hull_meV_per_atom": 17, "magnetic_order": "none"}, "notes_on_the_results": {"notes": ["Where the edges lie is less sure than the gap, since other valleys may come close.", "In HSE06, by the DFT code, at the same positions and without spin–orbit coupling, the layer's gap is 2.78 eV, direct or nearly so. The crystal's gap in HSE06 is 2.50 eV.", "The shortest contact between the crystal's layers is P–P, which may be partly a chemical bond, unlike those in the van der Waals crystals of our tests."]}, "run_times": {"this_property": ["r²SCAN+rVV10 single point, 8 runs (36 atoms): from 10 s to 19 s (both of those: 24 k-points) on 16 vCPUs (AMD EPYC), summing to 2.0 min.", "r²SCAN+rVV10 relaxation in a fixed cell, 4 runs (36 atoms, 8 k-points, cell with vacuum): from 17 s (5 steps) to 38 s (7 steps) on 16 vCPUs (AMD EPYC), summing to 96 s.", "r²SCAN+rVV10 single point with band energies, 2 runs (36 atoms, 8 k-points, cell with vacuum): 43 s (bands at 32 k-points) and 59 s (bands at 44 k-points) on 16 vCPUs (AMD EPYC).", "HSE06 single point with band energies, 2 runs (36 atoms): 41 s (12 k-points, bands at 3 k-points) and 55 s (4 k-points, bands at 2 k-points, cell with vacuum) on 32 vCPUs (AMD EPYC).", "Together these used 2.3 vCPU-hours."]}}